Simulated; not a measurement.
{"material": "amorphous Nb₇₆Ti₂₄ oxide", "family": "optical oxide films and glasses", "design": {"base": "Nb", "second": "Ti", "second_percent": 24, "third": null, "third_percent": 0, "fourth": null, "fourth_percent": 0}, "nominal_atomic_percent": {"Nb": 22.49, "O": 70.41, "Ti": 7.1}, "method": "The learned potential PET-MAD-S 1.6 cooled 6 melts of about 98 atoms (starting temperature 3100 to 3600 K) at 68 to 79 K/ps, with its pressure corrected to DFT's, to 45% of their starting temperature, and then to 300 K in a few ps. r²SCAN+rVV10 then relaxed each glass's atoms and volume at 0 K. Springs kept the hot anions from pairing. So fast a quench leaves more disorder than a real glass has, and the composition may really crystallise or unmix. VASP then calculated the cells in r²SCAN+rVV10 at one k-point, without spin. A cell counts as relaxed if no force is over 0.15 eV/Å. A learned potential proposes how the ions follow a strain or a field, and directions in which it slides are pinned. That can leave one cell's modulus a fifth too high. The moduli are Voigt's averages, an upper bound. Neighbours are counted within 1.32 times the cation's usual distance to its three nearest anions, and their means are over the cations. The mean bond length averages each kind of bond's median. The formation energy is from the elements' crystals and molecules, whose runs had their own cutoff and k-meshes, with no correction. The electrons' responses are plain r²SCAN's. The spectrum is of independent electrons on a finer mesh, with the empty bands raised by HSE06's shift. Tauc's line is fitted where α is 30,000 to 200,000 per cm, and no gap is given where it ends well below the cells' lowest transitions. The index is at 633 nm, from ε∞ in a finite field, with that spectrum's dispersion.", "check_against_measurements": {"summary": "Against measurements on dense films and bulk glasses of oxides and oxynitrides, this method's mean error, and its root-mean-square error in a change, were: density 1% low and 5% (45 cases); Young's modulus 18% low and 21% (29 cases); index 1% high and 3% (34 cases); dielectric constant κ 3% low and 37% (76 cases); Tauc gap 13% low and 23% (31 cases, and 1 with no value). Over amorphous materials of all sorts, they were 1% high and 2% for 50 bond lengths, and 1% high and 13% for 53 coordination numbers. No formation energy or thermal conductivity was compared.", "properties": {"density": {"bar": "met", "least_change_taken_as_resolved": "12%"}, "Young's modulus": {"bar": "missed, with an error in a change of 21% (23% among films), against a bar of 11% and 64% for predicting no change", "least_change_taken_as_resolved": "26%"}, "refractive index": {"bar": "missed, with an error in a change of 4.1% among films, against a bar of 3.5% and 19% for predicting no change", "least_change_taken_as_resolved": "7%"}, "dielectric constant κ": {"bar": "missed, with an error in a change of 37% (45% among films), against a bar of 15% and 90% for predicting no change", "least_change_taken_as_resolved": "57%"}, "Tauc gap": {"bar": "missed, with an error in a change of 23%, against a bar of 9% and 39% for predicting no change", "least_change_taken_as_resolved": "26%"}, "mean bond length": {"bar": "missed, with an error in a change of 2.7% among films, against a bar of 2% and 22% for predicting no change", "least_change_taken_as_resolved": "4%"}, "mean coordination number": {"bar": "missed, with an error in a change of 13% (15% among films), against a bar of 10% and 69% for predicting no change", "least_change_taken_as_resolved": "17%"}}}, "density_g_per_cm3": {"mean": 4.246, "standard_error": 0.068, "cells": 6}, "youngs_modulus_gpa": {"mean": 79.645, "standard_error": 3.691, "cells": 6}, "refractive_index": {"mean": 2.201, "standard_error": 0.016, "cells": 4}, "static_dielectric_constant": {"mean": 25.035, "standard_error": 1.174, "cells": 4}, "tauc_gap_ev": {"mean": 4.159, "standard_error": 0.022, "cells": 4}, "mean_coordination": {"mean": 5.626, "standard_error": 0.047, "cells": 6}, "mean_bond_length_angstrom": {"mean": 1.955, "standard_error": 0.003, "cells": 6}, "formation_energy_ev_per_atom": {"mean": -2.933, "standard_error": 0.005, "cells": 6}, "reuss_lower_bound_on_youngs_modulus_gpa": 71.579, "neighbours": {"Nb": {"O": {"number": 5.652, "median_distance_angstrom": 1.963}}, "O": {"Nb": {"number": 1.802, "median_distance_angstrom": 1.963}, "Ti": {"number": 0.563, "median_distance_angstrom": 1.928}}, "Ti": {"O": {"number": 5.548, "median_distance_angstrom": 1.928}}}, "spectrum": {"note": "Near and below the gap it includes the defect states that so fast a quench leaves.", "photon_energy_ev": [3.2, 3.7, 4.2, 4.7, 5.2, 5.7, 6.2, 6.7, 7.2], "epsilon_2": [0.0, 0.0, 0.068, 1.411, 4.306, 5.95, 6.16, 5.829, 5.327]}, "notes_on_the_results": {"remarks": ["HSE06's highest filled and lowest empty levels at Γ, which may be a defect's, lie 4.26, 4.20, 4.22, 4.16 eV apart in the cells. It puts the six levels on each side of the gap 1.08 eV further apart, on average, than r²SCAN does.", "Tauc's line is fitted to the cells' mean r²SCAN spectrum of independent electrons, raised by that much, where α is 30,000 to 200,000 cm⁻¹. α first reaches 10,000 cm⁻¹ at 4.30 eV and 100,000 cm⁻¹ at 4.70 eV.", "The cells' own indices are 2.162, 2.239, 2.189, 2.214, and those cells' mean density is 4.163 g/cm³."]}, "run_times": ["melt and quench on the learned potential PET-MAD-S 1.6 (with VASP's single points, to correct its pressure), 6 runs (98 atoms): 7,742 to 8,270 s each on 4 vCPUs (Intel Xeon).", "r²SCAN+rVV10 relaxation in VASP, 6 runs (98 atoms): 530 to 6,236 s each on 16 vCPUs (AMD EPYC, Intel Xeon).", "r²SCAN response to a field in VASP, 4 runs (98 atoms): 1,900 to 4,990 s each on 16 vCPUs (AMD EPYC, Intel Xeon).", "r²SCAN response to a field in VASP (again, by damped steps, as the Born charges had missed their sum rule), 3 runs (98 atoms): 5,955 to 6,965 s each on 16 vCPUs (AMD EPYC).", "r²SCAN+rVV10 force constants in VASP, 4 runs (98 atoms): 701 to 1,407 s each on 16 vCPUs (AMD EPYC).", "r²SCAN+rVV10 elastic constants in VASP, 6 runs (98 atoms): 934 to 2,077 s each on 16 vCPUs (AMD EPYC, Intel Xeon).", "HSE06 levels in VASP, 4 runs (98 atoms): 229 to 352 s each on 16 vCPUs (AMD EPYC, Intel Xeon).", "r²SCAN optical spectrum in VASP, 4 runs (98 atoms): 582 to 1,031 s each on 16 vCPUs (AMD EPYC, Intel Xeon)."]}